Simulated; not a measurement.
{"formula": "BaMnRhO6", "space_group": "P312", "property": "electric field gradients and quadrupole couplings", "method": {"name": "r²SCAN", "program": "dft", "known_error": "In our tests on 74 crystals, none a known magnet or with a U, 83 quadrupole couplings lay typically 10% from the measured ones, but small ones can be far off, and in four salts with nearly degenerate d orbitals Fe's Mössbauer splittings were mostly 1.6 to 3 times too large."}, "notes": ["The gradients are for atoms at rest. Vzz is the tensor's principal value of largest size. A coupling is the size of eQVzz/h, for the isotope's tabulated quadrupole moment Q (Stone, IAEA, INDC(NDS)-0833, 2021).", "The gradients are those of the magnetic state, whose order, uneven filling of the orbitals or slight distortion can give a site a gradient or an asymmetry that the structure's symmetry forbids. Where it makes a site's atoms differ, the largest is given. An NQR line leaves out the hyperfine field of that order, which would split it.", "The remaining notes are on the crystal's structure and ground state.", "r²SCAN can choose the wrong magnetic order, or give one to a crystal that really has none."], "caution": "The crystal's structure or ground state is in some doubt; see the notes after the results.", "structure": {"cell": {"a": 5.087, "c": 5.715}, "sites": [["Ba", "1a", 0, 0, 0], ["Mn", "1d", "1/3", "2/3", 0.5], ["Rh", "1f", "2/3", "1/3", 0.5], ["O", "6l", 0.0072, 0.3888, 0.6843]], "relaxed_in": "r²SCAN", "starting_structure": "a calculated one from the Alexandria database"}, "values": {"sites": {"Ba": {"Vzz_1e21_V_per_m2": -11.7, "asymmetry": 0.0, "isotope": "137Ba", "quadrupole_coupling_size_MHz": 67.0, "highest_NQR_line_MHz": 33.5}, "Mn": {"Vzz_1e21_V_per_m2": 1.08, "asymmetry": 0.0, "Vzz_axis": "along c", "isotope": "55Mn", "quadrupole_coupling_size_MHz": 8.59, "highest_NQR_line_MHz": 2.58}, "Rh": {"Vzz_1e21_V_per_m2": 4.33, "asymmetry": 0.0}, "O": {"Vzz_1e21_V_per_m2": 5.28, "asymmetry": 0.65, "isotope": "17O", "quadrupole_coupling_size_MHz": 3.27, "highest_NQR_line_MHz": 0.917}}}, "ground_state": {"method": "r²SCAN", "program": "dft", "energy_above_hull_meV_per_atom": 92, "magnetic_order": "ferrimagnetic"}, "notes_on_the_results": {"notes": ["By Löwdin's projections, Mn's d orbitals hold 5.02 electrons, and dxy + dx²−y² − (dxz + dyz)/2 − dz² is +0.06, with z along the axis of Vzz. These counts move charge from anions to cations, so they compare only between sites with like neighbours, and to about 0.03 electron. A positive imbalance makes Vzz more positive, but uneven p orbitals, which aren't counted, often outweigh it.", "The remaining notes are on the crystal's structure and ground state.", "Without a U, the gap in r²SCAN of a compound with moments on an open d shell can be several times too narrow.", "The ground state leaves out spin–orbit coupling, which is strong on Rh, and can change or remove the moments, and with them the order and any gap."]}, "run_times": {"this_property": ["r²SCAN single point with electric field gradients (9 atoms, 8×8×8 k-mesh, spin-polarised): 58 s on 4 vCPUs (AMD EPYC).", "r²SCAN single point (9 atoms, 8×8×8 k-mesh, spin-polarised): 82 s on 4 vCPUs (AMD EPYC).", "Together these used 9.3 vCPU-minutes."]}}